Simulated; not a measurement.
{"formula": "Y3Co", "space_group": "C2/m", "property": "orbital make-up of the electronic states", "method": {"name": "r²SCAN, with Löwdin's projections of the states", "program": "our DFT code", "known_error": "In our tests on 61 crystals, our DFT code and VASP agreed within 0.05 eV on a centre and 1 point on a share nine times in ten, but another choice of orbitals often changes a share by 10 to 60% of itself, and typically moves a centre by 0.1 eV, or by 0.3 for an early metal's d and 0.7 for a metal's p."}, "notes": ["Our DFT code projects the states on free atoms' orbitals, made orthogonal by Löwdin's method, and our own script averages over energy, so counts and shares are approximate.", "The remaining notes are on the crystal's structure and ground state.", "r²SCAN puts the magnetic metals Cr, Fe and Co too low in energy beside many of their compounds, so one that has been made can seem unstable, most of all where that element is among its competing phases.", "r²SCAN can give a metal moments that are too large, or that the real one lacks, and can choose the wrong order."], "caution": "The crystal's structure or ground state is in some doubt; see the notes after the results.", "structure": {"cell": {"a": 12.401, "b": 3.596, "c": 19.469, "beta": 94.83}, "sites": [["Y", "4i", 0.0807, 0, 0.3805], ["Y", "4i", 0.0826, 0, 0.8812], ["Y", "4i", 0.3541, 0, 0.4536], ["Y", "4i", 0.3546, 0, 0.9548], ["Y", "4i", 0.3641, 0, 0.2769], ["Y", "4i", 0.3657, 0, 0.7773], ["Co", "4i", 0.2484, 0, 0.1419], ["Co", "4i", 0.2506, 0, 0.6423]], "relaxed_in": "r²SCAN", "starting_structure": "a calculated one from the Alexandria database"}, "values": {"filled_shells": null, "shares_at_the_fermi_level_percent": null}, "ground_state": {"method": "r²SCAN", "program": "our DFT code", "energy_above_hull_meV_per_atom": 12, "magnetic_order": "ferrimagnetic"}, "notes_on_the_results": {"notes": ["A run for this analysis departs from the ground state's: a moment differs by 0.20 μB. So one of the two isn't converged, or they are in different states. For that reason its figures, which follow, don't count as the crystal's values. Filled states per atom, of the shells that this analysis covers, with their centre, and in brackets their mean energies around the 10% and the 90% mark: Y 4d, 2.1 electrons at −1.27 eV (−2.72 to −0.23); Co 3d, 7.9 electrons at −1.91 eV (−2.78 to −1.01). Energies are from the Fermi level, and states are counted down to −12 eV, or −17 for Y 4d. A shell may have gaps between its marks, and a little weight in a distant band can pull either one far out. The d shell of Y is wide enough to take in part of its neighbours' states, so its count can be too high.", "A run for this analysis departs from the ground state's: a moment differs by 0.20 μB. So one of the two isn't converged, or they are in different states. For that reason its figures, which follow, don't count as the crystal's values. States at the Fermi level, per eV and per atom of each element: Y 4d 0.726 and Co 3d 0.205. So the states there are 74% Y 4d, 7% Co 3d and 19% in other orbitals. The d shell of Y is wide enough to take in part of its neighbours' states, so its share can be too high. All the states, of both spins, per eV and atom: 0.731 at the Fermi level. Below it they average 0.908 over 0.3 eV and 1.249 over 1.5 eV, and above it 0.801 and 1.097. Within 1.5 eV of the Fermi level, and averaged over about 0.1 eV, that density is highest (1.99) at −1.35 eV, and stays above half of that from −2.83 to −0.78 eV, which reaches beyond those 1.5 eV. It is lowest (0.73) at the Fermi level.", "The remaining notes are on the crystal's structure and ground state.", "The crystal's relaxation began in space group Cmcm with 8 atoms in the primitive cell, and didn't keep that symmetry.", "Against the structure on which the magnetic orders were first compared, the lowest one's relaxation strains the crystal by up to 5.9% and shifts atoms by up to 0.33 Å."]}, "run_times": {"this_property": ["Our DFT code, r²SCAN single point with density of states, 2 runs (16 atoms, 1,444-point k-mesh for the density of states, spin-polarised): 5.9 min (300 k-points) and 9.8 min (768 k-points) on 16 vCPUs (AMD EPYC)."]}}